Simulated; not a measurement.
{"formula": "CrO2F2", "space_group": "P2_1/c", "property": "surface energy and band edges", "of": {"face": "(0 0 1)", "termination": "F, with O at 0.94 Å beneath it as cut"}, "method": {"name": "r²SCAN+rVV10 on a slab, with HSE06 for the band edges that are marked so", "program": "dft", "known_error": "In our tests on ten faces, ionisation energies were on average 0.4 eV off in HSE06 and 0.8 in r²SCAN, and up to 1.1 and 1.7 too low (MgO), and seven faces' affinities 0.3 and 0.4 eV off on average, and up to 0.9 and 1.2; the surface energy is untested."}, "notes": ["The slab has no spin, so any moment that Cr would take up at the face is left out.", "Layers, chains or molecules can stay where the learned potential left them, with forces under the limit, so the outer atoms' moves are unsure.", "The cut isn't flat, but goes round some atoms.", "The cut breaks 7.2 Cr–F (2.16 Å) bonds per nm², for the two new faces together.", "The slab is bare and stoichiometric. A learned potential (PET-OMat) chose its cut and starting positions, from which r²SCAN+rVV10 relaxed it, with its middle held. A reconstruction may have been missed.", "The remaining notes are on the crystal's structure and ground state.", "In a chromate or an alkali metal's vanadate, the gap in r²SCAN+rVV10 can be too wide, as four were by 15 to 23% in our tests."], "caution": "The crystal's structure or ground state is in some doubt; see the notes after the results.", "structure": {"cell": {"a": 5.717, "b": 4.853, "c": 8.823, "beta": 93.06}, "sites": [["Cr", "4e", 0.1924, 0.0574, 0.3749], ["O", "4e", 0.305, 0.1755, 0.9409], ["O", "4e", 0.3969, 0.6126, 0.8134], ["F", "4e", 0.0457, 0.1759, 0.2056], ["F", "4e", 0.1527, 0.6398, 0.0474]], "relaxed_in": "r²SCAN+rVV10", "starting_structure": "a measured one from the Crystallography Open Database", "slab": {"atoms": 60, "thickness_A": 26.4, "surface_cell": {"a": 4.85, "b": 5.72, "gamma": 90.0}}}, "values": {"surface_energy_J_per_m2": 0.16, "ionisation_energy_eV": 9.2, "electron_affinity_eV": 6.33, "ionisation_energy_hse06_eV": 10.16, "electron_affinity_hse06_eV": 5.94, "gap_at_face_eV": 2.87, "tensile_surface_stress_averaged_over_directions_N_per_m": -0.2, "outer_atoms_move_out_from_slab_middle_A": {"F": -0.18}}, "ground_state": {"method": "r²SCAN+rVV10", "program": "dft", "energy_above_hull_meV_per_atom": 115, "magnetic_order": "none"}, "notes_on_the_results": {"notes": ["Another cut of this face gives 0.17 J/m².", "The remaining notes are on the crystal's structure and ground state.", "Started from a learned potential's guess instead, DFT relaxes the crystal into another form, with space group P2_1/c and 13.88 Å³ per atom, which is 10 meV per atom lower, and which the energy above the hull doesn't count."]}, "run_times": {"this_property": ["The learned potential PET-OMat, first guess at the structure, which DFT may not use (20 atoms): 15 s on 4 vCPUs (Intel Xeon).", "The learned potential PET-OMat, screening and relaxations of candidate slabs, 4 runs: from 3.0 min (at most 128 atoms, 1 face) to 15 min (at most 128 atoms, 14 faces) on 16 vCPUs (AMD EPYC), summing to 32 min.", "r²SCAN+rVV10 relaxation in a fixed cell, 10 runs (cell with vacuum): from 21 s (40 atoms, 8 k-points, 5 steps) to 66 s (100 atoms, 8 k-points, 6 steps) on 16 vCPUs (AMD EPYC), summing to 6.3 min.", "r²SCAN+rVV10 single point, 14 runs: from 6 s (20 atoms, 75 k-points) to 39 s (100 atoms, 10 k-points, cell with vacuum) on 16 vCPUs (AMD EPYC), summing to 4.3 min.", "r²SCAN+rVV10 single point, 4 runs: from 10 s (20 atoms, 60 k-points) to 23 s (40 atoms, 6 k-points, cell with vacuum) on 4 vCPUs (AMD EPYC), summing to 64 s.", "r²SCAN+rVV10 single point with band energies, 5 runs (cell with vacuum): from 32 s (60 atoms, 15 k-points, bands at 22 k-points) to 79 s (100 atoms, 10 k-points, bands at 22 k-points) on 16 vCPUs (AMD EPYC), summing to 4.2 min.", "r²SCAN+rVV10 single point with band energies, 2 runs (20 atoms, bands at 1 k-point): 10 s (32 k-points) and 12 s (48 k-points) on 4 vCPUs (AMD EPYC).", "HSE06 single point with band energies (20 atoms, 48 k-points, bands at 3 k-points): 26 s on 16 vCPUs (AMD EPYC).", "HSE06 single point, 5 runs (cell with vacuum): from 35 s (40 atoms, 6 k-points) to 1.9 min (60 atoms, 6 k-points) on 16 vCPUs (AMD EPYC), summing to 4.4 min.", "Together these used 14 vCPU-hours.", "These runs were for 5 cuts of its faces together."]}}